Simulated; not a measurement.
{"series": "Knocking the modifier's own atom off bare Al(110), along the normal (6 in the cell, or 6.7 per nm²)", "what_changes": "the modifier, and with it the site", "about": "These values are gathered from the members' own records, and the series may have further members that aren't given here. A pair of members is compared in the methods that have both. The methods disagree on it if two put it in opposite orders, each by more than any stated margin, and it's otherwise too close to tell if one is within that margin. Signs are counted likewise. A percentage is null where the mean size is within the margin. Agreement between methods doesn't show that they're right.", "quantities": [{"quantity": "the least kick that takes it off, in eV", "methods_and_checks": ["Molecular dynamics in r²SCAN in VASP, on few k-points, with each threshold found to within 3%. Where surfaces are compared, each has one site, chosen for its few bonds to the host, and beside a foreign atom if any is. It needn't be the easiest site. A group's atoms all get the same velocity, and the threshold for a recoil of just one of them could be quite different. A sample was searched again in other functionals. Three thresholds in r²SCAN were checked against electron-beam damage. A threshold's largest part is the energy to free an atom, which was checked by 24 elements' cohesive energies, without zero-point or spin–orbit terms. In r²SCAN those are a mean of 0.36 eV (6%) off, and the differences between elements 0.51 eV (25%), of which 94% have the right sign. The three thresholds meet the marks that were set beforehand, but those differences miss theirs, of 20%, so a comparison between elemental solids is rough."], "members": [{"member": "added Br: Br from atom 68, with 1 bond to Al", "note": "BrAl leaves.", "r²SCAN": 4.25}, {"member": "added Cl: Cl from atom 65, with 1 bond to Al", "note": "Its own record lists doubts.", "r²SCAN": 4.79}, {"member": "added F: F from atom 67, with 1 bond to Al", "r²SCAN": 8.1}, {"member": "added O: O from atom 67, with 2 bonds to Al", "r²SCAN": 10.3}]}, {"quantity": "the frozen removal energy, in eV", "methods_and_checks": ["In VASP, on few k-points. The energy to take the kicked atoms far away with every atom frozen, theirs and the slab's, as single points on the r²SCAN structure. The slab and the free atoms are each neutral, and each the lowest that a few starting spins led to. The other methods start from r²SCAN's electronic states, and only rVV10 has long-range dispersion. Nothing relaxes, so it's more than a desorption energy. It can't be measured."], "members": [{"member": "added Br: Br from atom 68, with 1 bond to Al", "r²SCAN": 3.22, "r²SCAN+rVV10": 3.38, "PBEsol": 3.3, "RPBE": 2.75}, {"member": "added Cl: Cl from atom 65, with 1 bond to Al", "note": "Its own record lists doubts.", "r²SCAN": 3.71, "r²SCAN+rVV10": 3.83, "PBEsol": 3.85, "RPBE": 3.38}, {"member": "added F: F from atom 67, with 1 bond to Al", "r²SCAN": 7.23, "r²SCAN+rVV10": 7.25, "PBEsol": 7.41, "RPBE": 6.9}, {"member": "added O: O from atom 67, with 2 bonds to Al", "r²SCAN": 8.64, "r²SCAN+rVV10": 8.7, "PBEsol": 8.89, "RPBE": 8.14}], "agreement": {"margin": 0.1, "all methods": {"on_each_member's_sign": {"agree": 4, "disagree": 0}, "on_each_pair's_order": {"agree": 6, "disagree": 0}}, "r²SCAN+rVV10 against r²SCAN": {"on_each_member's_sign": {"agree": 4, "disagree": 0}, "on_each_pair's_order": {"agree": 6, "disagree": 0}, "mean_difference": 0.09, "mean_absolute_difference_as_percent_of_the_mean_size": 1.6, "mean_absolute_difference_in_changes_between_members_as_percent_of_their_mean_size": 2.4}, "PBEsol against r²SCAN": {"on_each_member's_sign": {"agree": 4, "disagree": 0}, "on_each_pair's_order": {"agree": 6, "disagree": 0}, "mean_difference": 0.162, "mean_absolute_difference_as_percent_of_the_mean_size": 2.9, "mean_absolute_difference_in_changes_between_members_as_percent_of_their_mean_size": 2.8}, "RPBE against r²SCAN": {"on_each_member's_sign": {"agree": 4, "disagree": 0}, "on_each_pair's_order": {"agree": 6, "disagree": 0}, "mean_difference": -0.408, "mean_absolute_difference_as_percent_of_the_mean_size": 7.1, "mean_absolute_difference_in_changes_between_members_as_percent_of_their_mean_size": 3.3}}}]}